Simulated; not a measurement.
{"formula": "Bi25FeO39", "space_group": "R3", "property": "magnetic ground state among collinear orders", "method": {"name": "r²SCAN+U (U = 2.5 eV on Fe)", "program": "dft", "known_error": "On oxides and halides with a U in our tests, it told rightly whether a magnet has a net moment or is an antiferromagnet in 158 of 184, missed measured ordered moments by 0.3 μB on average, and gave an order to 10 of 11 that really have none. Its competing phases and elements may have used any of our builds. Put on one zero, their energies agreed within 0.13 meV per atom in nine of ten, but about one magnetic run in fifty ended in another state."}, "notes": ["The moments are spins alone, and a site's is that within a sphere whose radius is about 0.4 of its atom's shortest bond.", "A label such as O2 counts that element's sites, in the structure's order.", "The values with spin–orbit coupling rest on a further run, with no atom moved and the spins started along c. All the others leave it out.", "In our tests on oxides, the gap in r²SCAN with a U missed measured ones by 0.5 eV on average, and was about as often too wide as too narrow.", "With spin–orbit coupling a gap in r²SCAN+U is usually too narrow, so it needn't be nearer the real one than the gap without."], "caution": "Some of these results are doubtful; see the notes after them.", "values": {"magnetic_order": "ferromagnetic", "kind_of_order_is_decided_in_this_method": false, "net_moment_μB_per_formula_unit": 5.0, "magnetisation_T": 0.054, "site_moments_μB": {"Fe": 3.76, "O2": 0.16, "O11": 0.15}, "with_spin_orbit": {"sizes_of_spin_moments_μB": {"Fe": 3.76, "O": {"from": 0.0, "to": 0.16}}, "net_spin_moment_μB_per_formula_unit": 4.99}, "without_it_on_the_same_k_points": {"sizes_of_spin_moments_μB": {"Fe": 3.76, "O": {"from": 0.0, "to": 0.16}}, "net_spin_moment_μB_per_formula_unit": 5.0}}, "structure": {"cell": {"a": 14.561, "c": 17.54}, "sites": [["Bi", "3a", 0, 0, 0], ["Bi", "9b", 0.0084, 0.8551, 0.1896], ["Bi", "9b", 0.0155, 0.8599, 0.6834], ["Bi", "9b", 0.038, 0.7694, 0.4642], ["Bi", "9b", 0.0394, 0.768, 0.9648], ["Bi", "9b", 0.1174, 0.3996, 0.7286], ["Bi", "9b", 0.1194, 0.3915, 0.2329], ["Bi", "9b", 0.1655, 0.4795, 0.5186], ["Bi", "9b", 0.1743, 0.0192, 0.3621], ["Fe", "3a", 0, 0, 0.5227], ["O", "3a", 0, 0, 0.215], ["O", "3a", 0, 0, 0.4151], ["O", "3a", 0, 0, 0.7155], ["O", "9b", 0.007, 0.3867, 0.1555], ["O", "9b", 0.0384, 0.6926, 0.7293], ["O", "9b", 0.0409, 0.6936, 0.2299], ["O", "9b", 0.0482, 0.2172, 0.7246], ["O", "9b", 0.0494, 0.3319, 0.9863], ["O", "9b", 0.0491, 0.2131, 0.2226], ["O", "9b", 0.0657, 0.1417, 0.06], ["O", "9b", 0.0576, 0.1389, 0.5645], ["O", "9b", 0.174, 0.7078, 0.9776], ["O", "9b", 0.1744, 0.7141, 0.4743], ["O", "9b", 0.2049, 0.4099, 0.1251], ["O", "9b", 0.2095, 0.7895, 0.6258]], "relaxed_in": "r²SCAN+U (U = 2.5 eV on Fe)", "starting_structure": "a calculated one from the Materials Project"}, "ground_state": {"method": "r²SCAN+U", "program": "dft", "energy_above_hull_meV_per_atom": 7}, "notes_on_the_results": {"notes": ["The magnetic order is undecided, since the lowest states are too close to rank with confidence. One of them has opposed spins and no net moment, and the values are for another. The spins lie 10.2 Å or more apart and hardly couple, so they would be paramagnetic at all but the lowest temperatures.", "This is the lowest state found from five collinear starts. With the full k-points, and relaxed only where that promised a gain, the best other state, in which the share of Fe–Fe pairs that are opposed is all at 10.24 Å, lies within 0.1 meV per Fe of it.", "The ground state's band edges weren't searched for again with spin–orbit coupling, so its gap with that may be too wide."]}}